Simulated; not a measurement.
{"formula": "Mg2Al3MoS8", "space_group": "R-3m", "property": "effective masses", "method": {"name": "r²SCAN without spin–orbit coupling or phonons, as the bare bands' conductivity masses, averaged over each edge's carriers at 300 K", "program": "The DFT code and BoltzTraP2 26.3.1", "known_error": "We have no test on magnets or on bands as narrow as its holes', whose masses depend strongly on the functional, and whose real carriers often hop as small polarons."}, "notes": ["A carrier's mass is the harmonic mean over directions.", "The distance to the next band is the least at one k-point, among the states within 0.1 eV of the edge.", "The moments are held in their order, which a real crystal may have lost at 300 K. Another order, even of nearly the same energy, can halve or double a heavy mass.", "The remaining notes are on the crystal's structure and ground state.", "r²SCAN can choose the wrong magnetic order, or give one to a crystal that really has none."], "caution": "The crystal's structure or ground state is in some doubt; see the notes after the results.", "structure": {"cell": {"a": 7.205, "c": 18.006}, "sites": [["Mg", "6c", 0, 0, 0.3735], ["Al", "9d", 0.5, 0, 0.5], ["Mo", "3a", 0, 0, 0], ["S", "6c", 0, 0, 0.2381], ["S", "18h", 0.1527, 0.8473, 0.0901]], "relaxed_in": "r²SCAN", "starting_structure": "a calculated one from the Alexandria database"}, "values": {"electron_mass_mₑ": 1.1, "electron_masses_by_direction_mₑ": {"in the ab plane": 0.74, "along c": 27}, "electron_density_of_states_mass_mₑ": 1.4, "effective_density_of_conduction_states_at_300_K_per_cm3": 4.4e+19, "distance_to_the_next_conduction_band_of_its_spin_eV": 0.11, "hole_mass_mₑ": 9.6, "hole_masses_by_direction_mₑ": {"in the ab plane": 9.4, "along c": 9.9}, "hole_density_of_states_mass_mₑ": 19, "effective_density_of_valence_states_at_300_K_per_cm3": 2e+21, "distance_to_the_next_valence_band_of_its_spin_eV": 0.0}, "ground_state": {"method": "r²SCAN", "program": "dft", "energy_above_hull_meV_per_atom": 61, "magnetic_order": "antiferromagnetic"}, "notes_on_the_results": {"notes": ["The magnetic cell is twice as large as the crystal's primitive cell. That folds the bands, so the next band can be the same one, brought from another wavevector.", "The remaining notes are on the crystal's structure and ground state.", "Without a U, the gap in r²SCAN of a compound with moments on an open d shell can be several times too narrow."]}, "run_times": {"this_property": ["r²SCAN single point with band energies, 6 runs (28 atoms, 75 k-points, spin-polarised): from 12 s (bands at 1 k-point) to 85 s (bands at 320 k-points) on 16 vCPUs (AMD EPYC), summing to 4.8 min.", "BoltzTraP2, band interpolation and Boltzmann transport (28 atoms, 12 bands, 343 irreducible k-points): 5 s on 4 vCPUs (AMD EPYC).", "Together these used 78 vCPU-minutes."]}}